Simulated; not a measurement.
{"formula": "Cu1.5Au0.5O", "space_group": "Pn-3m", "property": "random alloy", "of": {"alloy": "(Cu1-xAux)2O", "x": 0.25}, "method": {"name": "r²SCAN on a special quasirandom cell of 120 atoms, at 0 K and without the entropy of mixing; the gap is HSE06's without spin–orbit coupling, self-consistent on one k-point, plus what a dense mesh adds in the end members, and with degenerate band edges averaged", "program": "The DFT code, and icet 4.0 for the arrangement", "known_error": "In our tests on 80 compounds of Cu or Ag, HSE06 missed the measured gap by 0.35 eV on average, and was usually too narrow; in 15 alloys, mostly of tetrahedral semiconductors, its bowing was 0.2 eV off on average."}, "notes": ["The distances are means over each shared site's 2 nearest atoms.", "The formation energy is relative to fcc Au, fcc Cu and O₂ molecules.", "r²SCAN binds monovalent Cu in oxides too weakly against divalent Cu and the metal, by about 0.1 eV for each Cu atom in our test against measurement. So it makes Cu₂O unstable against CuO and Cu, though the real one is stable."], "structure": {"origin_choice": 2, "cell": {"a": 4.37}, "sites": [[{"Cu": 0.75, "Au": 0.25}, "4b", 0, 0, 0], ["O", "2a", 0.25, 0.25, 0.25]], "relaxed_in": "r²SCAN", "starting_structure": "one between the relaxed Cu2O and Au2O, both begun in the structure of Cu2O, which is a measured one from the Crystallography Open Database"}, "values": {"band_gap_eV": 1.69, "band_gap_with_spin_orbit_eV": 1.57, "gap_type": "direct", "valence_top_at": "Γ", "conduction_bottom_at": "Γ", "bowing_at_this_x_eV": 0.57, "bowing_with_spin_orbit_eV": 0.45, "end_members_gaps_in_this_structure_eV": {"Cu2O": 2.03, "Au2O": 1.12}, "mixing_energy_meV_per_atom": -6.6, "interaction_parameter_eV_per_shared_site": -0.053, "formation_energy_eV_per_atom": -0.358, "density_g_per_cm3": 8.35, "volume_Å3_per_atom": 13.9, "volume_above_vegards_law_percent": 0.2, "mean_nearest_neighbour_distances_Å": {"Cu–O": 1.84, "Au–O": 2.05}}, "ground_state": {"method": "r²SCAN", "program": "dft", "energy_above_hull_meV_per_atom": 174}, "notes_on_the_results": {"notes": ["The gap with spin–orbit coupling is HSE06's, less the 0.12 eV that the coupling takes from r²SCAN's gap in this cell.", "By a learned potential, Au2O would distort in this structure and gain 1 meV per atom. Its energy and volume leave that out, while the alloy's cell was free to distort, so the mixing energy may be too low, and the departure from Vegard's law may be the distortion's.", "Among measured and predicted phases the hull is of CuO (C2/c) and CuAu (P4/mmm), and lies 181 meV per atom below the end members in this structure, from which the mixing energy is taken.", "The structure is the supercell's average, in Cu2O's symmetry, and the atoms lie up to 0.36 Å from its sites. A learned potential took the relaxation's first steps, and DFT finished it."]}, "run_times": {"this_property": ["r²SCAN single point, 4 runs (6 atoms): from 3 s (432 k-points) to 6 s (160 k-points) on 4 vCPUs (AMD EPYC), summing to 16 s.", "r²SCAN relaxation (6 atoms, 256 k-points, 5 steps): 7 s on 4 vCPUs (AMD EPYC).", "r²SCAN single point with band energies, 3 runs (6 atoms): from 4 s (20 k-points, bands at 1 k-point) to 8 s (250 k-points, bands at 78 k-points) on 4 vCPUs (AMD EPYC), summing to 18 s.", "The learned potential PET-MAD, first guess at the structure, which DFT may not use (6 atoms): 16 s on 4 vCPUs (AMD EPYC).", "r²SCAN single point, 8 runs (6 atoms): from 4 s (108 k-points, light settings) to 7 s (160 k-points) on 4 vCPUs (AMD EPYC), summing to 47 s.", "r²SCAN relaxation, 3 runs (6 atoms): from 6 s (5×5×5 k-mesh, 2 steps) to 8 s (256 k-points, 4 steps) on 4 vCPUs (AMD EPYC), summing to 21 s.", "r²SCAN relaxation (120 atoms, 2×2×2 k-mesh, 4 steps): 2.0 min on 16 vCPUs (AMD EPYC).", "r²SCAN single point with band energies, 3 runs (6 atoms): from 5 s (256 k-points, bands at 3 k-points) to 9 s (256 k-points, bands at 72 k-points) on 4 vCPUs (AMD EPYC), summing to 19 s.", "r²SCAN single point with band energies (120 atoms, 1 k-point, bands at 1 k-point): 30 s on 16 vCPUs (AMD EPYC).", "The learned potential PET-MAD, relaxations of the shaken end members, with the choice of their supercell (120 atoms): 6.3 min on 4 vCPUs (AMD EPYC).", "HSE06 single point with band energies, 2 runs (6 atoms, bands at 1 k-point): 10 s (20 k-points) and 16 s (256 k-points) on 16 vCPUs (AMD EPYC).", "HSE06 single point with band energies, 2 runs (6 atoms, bands at 1 k-point): 12 s (128 k-points) and 12 s (20 k-points) on 16 vCPUs (AMD EPYC).", "icet and the learned potential PET-MAD, search for a special quasirandom structure, and its relaxation to start DFT from (120 atoms): 2.6 min on 4 vCPUs (AMD EPYC).", "r²SCAN+SOC single point with band energies (6 atoms, 20 k-points, bands at 1 k-point): 8 s on 4 vCPUs (AMD EPYC).", "r²SCAN+SOC single point with band energies (6 atoms, 20 k-points, bands at 1 k-point): 8 s on 4 vCPUs (AMD EPYC).", "r²SCAN+SOC single point with band energies (120 atoms, 1 k-point, bands at 1 k-point): 2.3 min on 16 vCPUs (AMD EPYC).", "HSE06 single point with unfolded bands (120 atoms, 1 k-point, bands at 1 k-point): 26 min on 32 vCPUs (AMD EPYC).", "Together these used 16 vCPU-hours.", "Its runs, timed or not, include those on its pure end members."]}}